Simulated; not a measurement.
{"formula": "Cs2TaClF6", "space_group": "C2/m", "property": "relaxed structure and formation energy", "method": {"name": "r²SCAN", "program": "dft", "known_error": "On oxides and halides in our tests, it missed measured formation enthalpies by 0.07 eV per atom and volumes by 1% on average. Its competing phases and elements may have used any of our builds. Put on one zero, their energies agreed within 0.13 meV per atom in nine of ten, but about one magnetic run in fifty ended in another state."}, "notes": ["The values with spin–orbit coupling rest on a further run, with no atom moved. All the others leave it out.", "The hull is built from a list of measured and predicted phases of these elements, in the same method. Most of those were relaxed by a learned potential and then loosely by DFT, which in a few left the potential's cell as it was.", "In our tests the cohesive energies of 22 transition metals missed by 0.4 eV per atom on average, and a compound carries its elements' errors in proportion.", "A label such as F1 counts that element's sites, in the structure's order.", "The formation energy is relative to bcc Cs, bcc Ta, Cl₂ molecules and F₂ molecules.", "Our list of phases has no other structure of this formula, so none was compared.", "The gap of a halide in r²SCAN is typically 25 to 35% too narrow, by our tests.", "With spin–orbit coupling a gap in r²SCAN is usually too narrow, so it needn't be nearer the real one than the gap without."], "structure": {"cell": {"a": 10.75, "b": 5.567, "c": 8.181, "beta": 111.99}, "sites": [["Cs", "4i", 0.215, 0, 0.6796], ["Ta", "2a", 0, 0, 0], ["Cl", "2d", 0, 0.5, 0.5], ["F", "4i", 0.1088, 0, 0.2474], ["F", "8j", 0.1113, 0.2405, 0.9617]], "relaxed_in": "r²SCAN", "before_relaxation": {"source": "a calculated one from the Alexandria database", "space_group": "P-1", "cell": {"a": 5.628, "b": 6.336, "c": 8.401, "alpha": 67.97, "beta": 70.63, "gamma": 64.35}, "sites": [["Cs", "2i", 0.2015, 0.2777, 0.3191], ["Ta", "1a", 0, 0, 0], ["Cl", "1h", 0.5, 0.5, 0.5], ["F", "2i", 0.0995, 0.0362, 0.7494], ["F", "2i", 0.1287, 0.2524, 0.966], ["F", "2i", 0.349, 0.757, 0.026]]}}, "values": {"formation_energy_eV_per_atom": -3.241, "energy_above_hull_meV_per_atom": 38, "cohesive_energy_eV_per_atom": 4.83, "band_gap_eV": 3.66, "gap_is_direct": true, "least_direct_gap_eV": 3.66, "density_g_per_cm3": 4.36, "volume_Å3_per_atom": 22.7, "magnetic_order": "none", "formation_energy_with_spin_orbit_eV_per_atom": -3.239, "band_gap_with_spin_orbit_eV": 3.53, "least_direct_gap_with_spin_orbit_eV": 3.53, "dimensions_of_bonding": 3, "is_polar": false, "nearest_neighbours_Å": {"Ta–F": 1.9, "Cs–F": 3.17, "Cs–Cl": 3.56}, "neighbours": {"Cs": "8 F (7 at 3.17 to 3.29 and 1 at 3.74 Å) and 3 Cl (2 at 3.56 and 1 at 3.86 Å) [2 more F at 4.27 Å]", "Ta": "6 F (4 at 1.90 and 2 at 1.92 Å) [TaF₆ octahedron]", "Cl": "6 Cs (4 at 3.56 and 2 at 3.86 Å)", "F1": "1 Ta at 1.92 Å and 4 Cs (1 at 3.28, 2 at 3.29 and 1 at 3.74 Å)", "F2": "1 Ta at 1.90 Å and 2 Cs at 3.17 and 3.21 Å"}, "lowest_mixture_of_other_formulas": [{"formula": "CsTaF6", "space_group": "R-3", "share_of_atoms": 0.8, "formation_energy_eV_per_atom": -3.537, "structure_is_by_analogy": true}, {"formula": "CsCl", "space_group": "Pm-3m", "share_of_atoms": 0.2, "formation_energy_eV_per_atom": -2.248, "structure_is_from": "the Materials Project"}], "energy_above_that_mixture_meV_per_atom": 38}, "notes_on_the_results": {"notes": ["DFT reaches this structure both by itself and after a learned potential has taken the relaxation's first steps. No distortion of lower symmetry was looked for, except any that an order of spins or orbitals brings, so the crystal may be unstable against one.", "The crystal's relaxation began in space group P-1 with 10 atoms in the primitive cell, and ended within 0.03 Å of the higher symmetry of space group C2/m.", "No moments survive from a start with parallel spins.", "The band gap is direct, at the zone-boundary point k = (1, 0, 0). The valence bands are as high at the zone-boundary point k = (0.5, 0.5, −0.5), to within 0.01 eV. Here k is in the reciprocal axes of the conventional cell."]}, "run_times": {"relaxation_and_ground_state": ["The learned potential PET-MAD, first guess at the structure, which DFT may not use (10 atoms): 17 s on 4 vCPUs (Intel Xeon).", "r²SCAN single point, 3 runs (10 atoms): from 7 s to 13 s (both of those: 48 k-points, spin-polarised) on 4 vCPUs, summing to 27 s.", "r²SCAN relaxation, 3 runs (10 atoms): from 6 s (36 k-points, 5 steps) to 33 s (168 k-points, 2 steps) on 16 vCPUs (Intel Xeon), summing to 54 s.", "r²SCAN single point with band energies (10 atoms, 48 k-points, bands at 191 k-points): 8 s on 16 vCPUs (Intel Xeon).", "r²SCAN single point with band energies, 2 runs (10 atoms, 48 k-points): 8 s (bands at 15 k-points) and 11 s (bands at 52 k-points) on 4 vCPUs (Intel Xeon).", "r²SCAN+SOC single point with band energies, 2 runs (10 atoms, 32 k-points): 12 s (with a search for the band edges over many further k-points) and 14 s (bands at 12 k-points) on 16 vCPUs (Intel Xeon).", "Together these used 28 vCPU-minutes."]}}